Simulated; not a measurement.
{"formula": "PdAgAuSn2", "space_group": "P4/nmm", "property": "electric field gradients and quadrupole couplings", "method": {"name": "r²SCAN", "program": "our DFT code", "known_error": "These runs use's own PAW data, which differ from the ground state's."}, "notes": ["The gradients are for atoms at rest. Vzz is the tensor's principal value of largest size. A coupling is the size of eQVzz/h, for the isotope's tabulated quadrupole moment Q (Stone, IAEA, INDC(NDS)-0833, 2021). A site's number counts its element's sites in the structure's order.", "Spin–orbit coupling is left out, which can move the gradients at and beside Au and Sn. In our tests it moved some heavy elements' by next to nothing, and Bi's in Bi₂Se₃ by over half."], "caution": "Some of these results are doubtful; see the notes after them.", "values": {"sites": {"Pd": {"Vzz_1e21_V_per_m2": -2.74, "asymmetry": 0.0, "isotope": "105Pd", "quadrupole_coupling_size_MHz": 43.7, "highest_NQR_line_MHz": 13.1}, "Ag": {"Vzz_1e21_V_per_m2": 2.3, "asymmetry": 0.0}, "Au": {"Vzz_1e21_V_per_m2": -15.0, "asymmetry": 0.0, "Vzz_axis": "along c (towards a neighbouring Sn)", "isotope": "197Au", "quadrupole_coupling_size_MHz": 198, "highest_NQR_line_MHz": 99.2}, "Sn1": {"Vzz_1e21_V_per_m2": -4.39, "asymmetry": 0.0}, "Sn2": {"Vzz_1e21_V_per_m2": -8.81, "asymmetry": 0.0}}}, "structure": {"origin_choice": 2, "cell": {"a": 3.878, "c": 13.419}, "sites": [["Pd", "2c", 0.25, 0.25, 0.4274], ["Ag", "2a", 0.75, 0.25, 0], ["Au", "2c", 0.25, 0.25, 0.8373], ["Sn", "2c", 0.25, 0.25, 0.2184], ["Sn", "2c", 0.25, 0.25, 0.6268]], "relaxed_in": "r²SCAN", "starting_structure": "a calculated one from the Alexandria database"}, "ground_state": {"method": "r²SCAN", "program": "our DFT code", "energy_above_hull_meV_per_atom": 115, "magnetic_order": "none"}, "notes_on_the_results": {"notes": ["By Löwdin's projections in our DFT code, Au's d orbitals hold 9.64 electrons, and dxy + dx²−y² − (dxz + dyz)/2 − dz² is −0.02, with z along the axis of Vzz. These counts move charge from anions to cations, so they compare only between sites with like neighbours, and to about 0.03 electron. A positive imbalance makes Vzz more positive, but uneven p orbitals, which aren't counted, often outweigh it.", "The gradient at Pd is what is left of large parts that cancel. In our repeats of gradients over 0.3 × 10²¹ V/m² that passed our other checks, our DFT code's and VASP's sizes differed by over a quarter at 3 of 36 sites of Pd.", "The gradient at Au is less sure than the known error says. Those of linear gold(I) were 11 to 38% too small, and those of square-planar gold(III) up to 1.9 mm/s off, most of all where the measured one is near zero.", "At Pd, Ag, Sn1 and Sn2, a coarser mesh of k-points may change the gradient by up to a quarter, or by 0.04 × 10²¹ V/m² where it is small."]}, "run_times": {"this_property": ["Our DFT code, r²SCAN single point with electric field gradients (10 atoms, 1,936 k-points): 2.3 min on 4 vCPUs (Intel Xeon).", "Our DFT code, r²SCAN single point with electric field gradients on a coarser k-mesh as a check (10 atoms, 972 k-points): 34 s on 4 vCPUs (Intel Xeon).", "Our DFT code, r²SCAN single point (10 atoms, 486 k-points): 68 s on 4 vCPUs (Intel Xeon).", "Together these used 16 vCPU-minutes."]}}